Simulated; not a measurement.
{"formula": "Rb2Al2SnSi", "space_group": "P4mm", "property": "electric field gradients and quadrupole couplings", "method": {"name": "r²SCAN", "program": "dft", "known_error": "In our tests on 74 crystals, 83 quadrupole couplings of various elements lay typically 10% from the measured ones, and within 25% four times in five, though small ones can be far off."}, "notes": ["The gradients are for atoms at rest. Vzz is the tensor's principal value of largest size. A coupling is the size of eQVzz/h, for the isotope's tabulated quadrupole moment Q (Stone, IAEA, INDC(NDS)-0833, 2021). A site's number counts its element's sites in the structure's order.", "Spin–orbit coupling is left out, which can move the gradients at and beside Sn. In our tests it moved some heavy elements' by next to nothing, and Bi's in Bi₂Se₃ by over half."], "caution": "Some of these results are doubtful; see the notes after them.", "values": {"sites": {"Rb1": {"Vzz_1e21_V_per_m2": 2.09, "asymmetry": 0.0, "isotope": "87Rb", "quadrupole_coupling_size_MHz": 6.74, "highest_NQR_line_MHz": 3.37}, "Rb2": {"Vzz_1e21_V_per_m2": 1.43, "asymmetry": 0.0, "isotope": "87Rb", "quadrupole_coupling_size_MHz": 4.61, "highest_NQR_line_MHz": 2.3}, "Al": {"Vzz_1e21_V_per_m2": -0.67, "asymmetry": 0.59, "Vzz_axis": "along c", "isotope": "27Al", "quadrupole_coupling_size_MHz": 2.39, "highest_NQR_line_MHz": 0.676}, "Sn": {"Vzz_1e21_V_per_m2": -4.59, "asymmetry": 0.0}, "Si": {"Vzz_1e21_V_per_m2": -2.0, "asymmetry": 0.0}}}, "structure": {"cell": {"a": 4.456, "c": 8.925}, "sites": [["Rb", "1a", 0, 0, 0], ["Rb", "1b", 0.5, 0.5, 0.3041], ["Al", "2c", 0.5, 0, 0.6703], ["Sn", "1a", 0, 0, 0.48], ["Si", "1b", 0.5, 0.5, 0.8286]], "relaxed_in": "r²SCAN", "starting_structure": "a calculated one from the Open Quantum Materials Database"}, "ground_state": {"method": "r²SCAN", "program": "dft", "energy_above_hull_meV_per_atom": 46, "magnetic_order": "none"}, "notes_on_the_results": {"notes": ["By Löwdin's projections, Al's p orbital along the axis of Vzz holds 0.72 electrons, and the two across it 0.62 each on average. These counts move charge from anions to cations, so they compare only between sites with like neighbours, and to about 0.03 electron. In our tests an imbalance of under 0.2 electron followed the gradient poorly.", "At Rb1, Rb2, Sn and Si, a coarser mesh of k-points may change the gradient by up to a quarter, or by 0.04 × 10²¹ V/m² where it is small."]}, "run_times": {"this_property": ["r²SCAN single point with electric field gradients (6 atoms, 2,250 k-points): 14 s on 16 vCPUs (Intel Xeon).", "r²SCAN single point with electric field gradients (6 atoms, 980 k-points): 24 s on 4 vCPUs (Intel Xeon).", "r²SCAN single point (6 atoms, 486 k-points): 19 s on 4 vCPUs (Intel Xeon).", "Together these used 6.6 vCPU-minutes."]}}